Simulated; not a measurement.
{"formula": "SmVO4", "space_group": "I4_1/a", "property": "band gap", "method": {"name": "HSE06, without phonons or spin–orbit coupling", "program": "our DFT code"}, "notes": ["Real 4f levels can lie within the gap, and absorb light below it.", "Coordinates of k are in the reciprocal axes of the conventional cell.", "The remaining notes are on the crystal's structure and ground state.", "A real form can lie above another if it is made at high pressure or temperature. DFT can also misrank two forms, as r²SCAN puts rutile above anatase, and hcp Co above bcc.", "Sm is calculated as trivalent, with its 4f electrons held in the core, so their moment and levels are left out. Its PAW file is pslibrary's, regenerated with an added f projector that was set by agreement with VASP.", "Sm's empty 4f level may really lie below the conduction band, and narrow the gap."], "structure": {"origin_choice": 2, "cell": {"a": 5.095, "c": 11.484}, "sites": [["Sm", "4a", 0, 0.25, 0.125], ["V", "4b", 0, 0.25, 0.625], ["O", "16f", 0.138, 0.0009, 0.2957]], "relaxed_in": "r²SCAN", "starting_structure": "a calculated one from the Materials Project"}, "values": {"band_gap_eV": 4.5, "gap_type": "indirect", "valence_top_at": "Γ", "conduction_bottom_at": "zone-boundary point k = (0, 0, 1)", "least_direct_gap_eV": 4.55, "least_direct_gap_at": "Γ"}, "ground_state": {"method": "r²SCAN", "program": "our DFT code", "energy_above_hull_meV_per_atom": 21, "band_gap_eV": 3.31, "magnetic_order_without_4f_moments": "none"}, "notes_on_the_results": {"notes": ["The remaining notes are on the crystal's structure and ground state.", "The crystal lies 21 meV per atom above another structure of this formula, a measured one (COD 1527826) in space group I4_1/amd."], "on_the_method": {"known_error": "In our tests on 35 oxides of early transition metals to which it gave over 4 eV, HSE06's gap was always wider than the measured one, mostly an edge of absorption, by 1.0 eV on average."}}, "run_times": {"this_property": ["Our DFT code, HSE06 single point with band energies (12 atoms, 32 k-points, bands at 4 k-points): 38 s on 16 vCPUs (AMD EPYC)."]}}